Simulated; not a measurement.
{"formula": "In12GaSn3", "space_group": "P4/mmm", "property": "Mössbauer parameters", "of": {"nucleus": "119Sn"}, "method": {"name": "r²SCAN", "program": "dft", "known_error": "In our tests its isomer shifts missed 27 measured ones by 0.12 mm/s on average, and its splittings were typically a quarter off, and too large for tin(II)."}, "notes": ["The parameters are for atoms at rest. Velocities are for the γ ray of 23.87 keV. The splitting has the sign of eQVzz, for the excited level's tabulated quadrupole moment Q of −132 mb (Stone, IAEA, INDC(NDS)-0833, 2021). A site's number counts its element's sites in the structure's order.", "The isomer shift is against CaSnO₃ or SnO₂, from the density at the nucleus by a straight line that is fitted to the measured shifts of 27 sites. How well it ranks similar crystals hasn't been tested.", "Spin–orbit coupling is left out, which can move the gradients at and beside In and Sn. In our tests it moved some heavy elements' by next to nothing, and Bi's in Bi₂Se₃ by over half.", "The remaining notes are on the crystal's structure and ground state.", "r²SCAN puts grey tin, the reference for Sn, about 0.1 eV per atom too far below white tin, the metal (against the real difference in Mehl et al., arXiv:2010.07168). So a metal's formation energy can be about 0.1 eV too high for each Sn atom, as our fit to measured intermetallics also finds, with a wide scatter. That changes its energy above the hull only where elemental Sn is a competing phase."], "values": {"sites": {"Sn1": {"isomer_shift_mm_per_s": 2.79, "quadrupole_splitting_mm_per_s": -0.56, "Vzz_1e21_V_per_m2": 6.7, "asymmetry": 0, "Vzz_axis": "along c"}, "Sn2": {"isomer_shift_mm_per_s": 2.79, "quadrupole_splitting_mm_per_s": -0.53, "Vzz_1e21_V_per_m2": 6.43, "asymmetry": 0, "Vzz_axis": "along c"}}, "mean_isomer_shift_mm_per_s": 2.79}, "structure": {"cell": {"a": 4.459, "c": 20.993}, "sites": [["In", "1a", 0, 0, 0], ["In", "1b", 0, 0, 0.5], ["In", "2g", 0, 0, 0.2445], ["In", "4i", 0, 0.5, 0.118], ["In", "4i", 0, 0.5, 0.3724], ["Ga", "1c", 0.5, 0.5, 0], ["Sn", "1d", 0.5, 0.5, 0.5], ["Sn", "2h", 0.5, 0.5, 0.245]], "relaxed_in": "r²SCAN", "starting_structure": "a calculated one from the Alexandria database"}, "ground_state": {"method": "r²SCAN", "program": "dft", "energy_above_hull_meV_per_atom": 60, "magnetic_order": "none"}, "notes_on_the_results": {"notes": ["At Sn1, a coarser mesh of k-points changes the quadrupole splitting by 0.03 mm/s.", "At Sn2, a coarser mesh of k-points changes the quadrupole splitting by 0.03 mm/s.", "By Löwdin's projections, Sn1's valence shell holds 1.56 s and 2.30 p electrons, of which the p orbital along the axis of Vzz holds 0.71 electrons, and the two across it 0.79 each on average; Sn2's valence shell holds 1.56 s and 2.30 p electrons, of which the p orbital along the axis of Vzz holds 0.72 electrons, and the two across it 0.79 each on average. These counts move charge from anions to cations, so they compare only between sites with like neighbours, and to about 0.03 electron. In our tests an imbalance of under 0.2 electron followed the gradient poorly. In a few test crystals an s electron was worth about +3.6 mm/s of shift, and a p electron −0.4."]}, "run_times": {"this_property": ["r²SCAN single point with electric field gradients, 2 runs (16 atoms): 11 s (484 k-points) and 13 s (256 k-points) on 16 vCPUs (AMD EPYC).", "r²SCAN single point (16 atoms, 484 k-points): 15 s on 16 vCPUs (AMD EPYC).", "Together these used 10 vCPU-minutes."]}}